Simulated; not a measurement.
{"formula": "Na2SO4", "space_group": "Fddd", "property": "relaxed structure and formation energy", "method": {"name": "r²SCAN", "program": "dft", "known_error": "On oxides and halides in our tests, it missed measured formation enthalpies by 0.07 eV per atom and volumes by 1% on average. Its competing phases and elements may have used any of our builds. Put on one zero, their energies agreed within 0.13 meV per atom in nine of ten, but about one magnetic run in fifty ended in another state."}, "notes": ["A learned potential took the relaxation's first steps, and DFT finished it. No distortion of lower symmetry was looked for, except any that an order of spins or orbitals brings, so the crystal may be unstable against one.", "The hull is built from a list of measured and predicted phases of these elements, in the same method. Most of those were relaxed by a learned potential and then loosely by DFT, which in a few left the potential's cell as it was.", "The formation energy is relative to bcc Na, orthorhombic S₈ and O₂ molecules.", "The gap in r²SCAN is typically 20 to 30% too narrow, by our tests."], "values": {"formation_energy_eV_per_atom": -1.969, "energy_above_hull_meV_per_atom": 0, "cohesive_energy_eV_per_atom": 4.32, "band_gap_eV": 5.94, "gap_is_direct": false, "least_direct_gap_eV": 5.96, "density_g_per_cm3": 2.7, "volume_Å3_per_atom": 12.48, "magnetic_order": "none", "dimensions_of_bonding": 3, "is_polar": false, "nearest_neighbours_Å": {"S–O": 1.48, "Na–O": 2.32}, "neighbours": {"Na": "6 O (2 at 2.32, 2 at 2.42 and 2 at 2.50 Å)", "S": "4 O at 1.48 Å", "O": "1 S at 1.48 Å and 3 Na (1 at 2.32, 1 at 2.42 and 1 at 2.50 Å)"}, "shortest_distances_of_other_pairs_Å": {"Na–Na": 3.19}, "lowest_mixture_of_other_formulas": [{"formula": "Na6O(SO4)2", "space_group": "Fm-3m", "share_of_atoms": 0.607, "formation_energy_eV_per_atom": -1.874, "structure_is_from": "the Materials Project"}, {"formula": "Na2S2O7", "space_group": "P-1", "share_of_atoms": 0.393, "formation_energy_eV_per_atom": -1.748, "structure_is_from": "the Materials Project"}], "energy_above_that_mixture_meV_per_atom": -145}, "measured": ["Measured at an unlisted temperature: a = 5.868 Å, b = 9.829 Å and c = 12.302 Å (Hawthorne and Ferguson, The Canadian Mineralogist 13, 181, 1975; COD 9004092). The relaxed volume is 1.5% smaller. In the measured cell, the relaxed fractional coordinates put every atom within 0.02 Å of its measured place.", "The measured enthalpy of formation is −2.055 eV per atom, taken here to be of the form with space group Fddd (quoted by Armstrong et al., Proceedings of the National Academy of Sciences of the United States of America, 2011).", "The measured heat capacity is 18.31 J/(K·mol of atoms), at 298 K, from a thermochemical table (quoted by the CRC Handbook of Chemistry and Physics, 2000).", "The measured standard entropy is 21.37 J/(K·mol of atoms), at 298 K, from a thermochemical table (quoted by the CRC Handbook of Chemistry and Physics, 2000).", "The measured linear thermal expansion is 22.7 × 10⁻⁶/K, at 303 K, by x-ray diffraction (Shorets et al., 2022).", "The measured refractive index is 1.471, for visible light polarised along a (quoted by the Handbook of Mineralogy). In this crystal's measurements the axes have been renamed where needed, so that they should be the calculated cell's. The papers may name them otherwise.", "The measured refractive index is 1.485, for visible light polarised along b (quoted by the Handbook of Mineralogy). In this crystal's measurements the axes have been renamed where needed, so that they should be the calculated cell's. The papers may name them otherwise.", "The measured refractive index is 1.477, for visible light polarised along c (quoted by the Handbook of Mineralogy). In this crystal's measurements the axes have been renamed where needed, so that they should be the calculated cell's. The papers may name them otherwise.", "The measured isotropic chemical shift of its Na atoms is −1.3 ppm, relative to aqueous NaCl, by NMR (quoted by Steinadler et al., Oxygen, 2022).", "A measured enthalpy of formation is usually for about 298 K, and from the elements in their standard states. It includes zero-point motion and the heat that the compound and its elements take up from 0 K, which a calculated formation energy leaves out.", "Measured: cohesive energy 687.7 kcal/mol, or 4.26 eV per atom (standard atomization enthalpy).", "Measured: cohesive energy 2877.2 kJ/mol (enthalpy of atomisation at 298 K).", "Measured: cohesive energy 2877.2 kJ/mol, or 4.26 eV per atom (enthalpy of atomisation at 298.15 K).", "Measured: density 2.663 g/cm³ (orthorhombic).", "Measured: density 2.68 g/cm³ (thenardite).", "Measured: formation enthalpy -1387.1 kJ/mol (298.15 K).", "Measured: formation enthalpy -1384.5 kJ/mol, or -2.0499 eV/atom (298 K).", "Measured: volume 12.67 Å³/atom (diffraction)."], "structure": {"origin_choice": 2, "cell": {"a": 5.855, "b": 9.73, "c": 12.268}, "sites": [["Na", "16f", 0.125, 0.4401, 0.125], ["S", "8a", 0.125, 0.125, 0.125], ["O", "32h", 0.0213, 0.285, 0.4433]], "relaxed_in": "r²SCAN", "before_relaxation": {"source": "a measured one from the Crystallography Open Database", "space_group": "Fddd", "origin_choice": 2, "cell": {"a": 5.868, "b": 9.829, "c": 12.302}, "sites": [["Na", "16f", 0.125, 0.4416, 0.125], ["S", "8a", 0.125, 0.125, 0.125], ["O", "32h", 0.0207, 0.2862, 0.4428]]}}, "notes_on_the_results": {"notes": ["Through its 6 O, Na shares edges with 4 Na and 1 S, and corners with 4 Na (Na–O–Na 120°) and 4 S. Through its 4 O, S shares edges with 2 Na, and corners with 8 Na.", "Another structure of this formula, a measured one (COD 2107319) in space group Cmcm, lies 3 meV per atom above the crystal, which counts as a tie, and its volume is about 2% smaller.", "The relaxed crystal is itself among the listed phases, one from the Materials Project, and the Materials Project or the COD lists a sample in its space group.", "No moments survive from a start with parallel spins.", "The band gap is indirect, from a point near k = (0, 0.33, 0) to Γ. At their nearest, the two edges' k-points lie 0.22 Å⁻¹ apart. The least direct gap lies at Γ. Here k is in the reciprocal axes of the conventional cell."]}, "run_times": {"relaxation_and_ground_state": ["r²SCAN single point, 2 runs (14 atoms): 10 s (63 k-points, spin-polarised) and 13 s (245 k-points) on 4 vCPUs (AMD EPYC).", "r²SCAN relaxation (14 atoms, 63 k-points, 5 steps): 10 s on 4 vCPUs (AMD EPYC).", "r²SCAN single point with band energies, 2 runs (14 atoms, 63 k-points): 9 s (bands at 72 k-points) and 10 s (bands at 18 k-points) on 4 vCPUs (AMD EPYC).", "Together these used 3.5 vCPU-minutes."]}}